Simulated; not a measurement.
{"material": "amorphous SiO₂/largely crystalline HfO₂ with an oxide layer of 50% La and 50% Tm", "family": "dipole layers between amorphous silica and largely crystalline hafnia", "design": {"dopant": "La", "codopant": "Tm", "share": 50}, "added_cations_1e14_per_cm2": {"La": 3.63, "Tm": 3.63}, "method": "Learned potentials made this structure. NEP89 quenched the two films, and PET-MAD relaxed them, and then, with every mass set to 25 u, melted the middle of the stack at 5000 K, held it at 3200 K for 4.5 ps, cooled it to 1400 K in 9 ps and then to 100 K, and relaxed it. r²SCAN in our DFT code at 500 eV (PAW, Γ point, dipole correction) then relaxed it for up to 12 steps, towards 0.12 eV/Å. Atoms tagged 0 stayed where the potentials put them, and those tagged 2 moved as one body. The undoped stacks' and crystalline oxides' values were calculated beforehand in our DFT code, with the same PAW files. A threshold shift is the vacuum step of a blank, which is the same stack with a layer of HfO₂, less this stack's. The learned potential is poor for open 4f shells, so it melted Lu in place of Tm, and only the DFT relaxation tells the two apart. There Tm is trivalent, with its 4f electrons held in the core, so their levels are left out of the gap.", "check_against_measurements": "This method missed its check: for six elements, differences between mean shifts were 0.32 V off, where 0.25 was allowed and predicting no change gives 0.44. That supports a large change's direction, and not its size. The other quantities are unchecked. No measured shift was compared for Tm.", "limits": "There is no silicon channel, gate metal or fixed charge, and the layer was put at the interface by hand. The potentials have no explicit long-range electrostatics. PET-MAD's energies favour large dipoles more than r²SCAN's do, so it probably exaggerates differences between layers. The slab's free faces can set its gap. The melt's height is fixed by an assumed volume for each oxide, which the added thickness mostly repeats.", "note": "This is one small glass. Its step scatters from glass to glass by 0.6 to 1.2 V, depending on the layer, so only the mean of many is a prediction. A state's shares are as our DFT code divides it among the atoms, and another division would give other shares.", "caution": "Some of these results are doubtful; see the notes after them.", "zero_of_the_shifts": "The blank only adds HfO₂ to HfO₂, which should shift nothing, yet its vacuum step lies 0.26 ± 0.05 V from that of the stack with no layer, for an unknown cause. So the zero of these shifts is unsure by about that much, and those from the blank were mostly more negative than the measured ones.", "threshold_shift_of_all_cells_V": {"mean": -0.441, "standard_error": 0.075, "cells": 128, "mean_from_the_stack_with_no_layer": -0.177}, "r2SCAN": {"vacuum_step_hafnia_less_silica_eV": -2.067, "slab_gap_eV": 4.118, "highest_filled_state_shares": {"O": 0.93, "Si": 0.02, "Hf": 0.0, "Tm": 0.01, "La": 0.02}, "lowest_empty_state_shares": {"O": 0.39, "Si": 0.0, "Hf": 0.61, "Tm": 0.0, "La": 0.0}, "threshold_shift_V": 1.151, "largest_force_left_eV_per_angstrom": 0.064, "dopants": {"La": {"effective_coordination_number": 4.86, "oxygen_bond_angstrom": 2.395, "share_of_its_oxygens_on_Si": 0.5, "share_of_its_oxygens_on_Hf": 0.44}, "Tm": {"effective_coordination_number": 4.53, "oxygen_bond_angstrom": 2.164, "share_of_its_oxygens_on_Si": 0.62, "share_of_its_oxygens_on_Hf": 0.31}}, "Si_O_Si_bridges": 39, "oxygens_on_one_Si": 18, "O_O_bonds": 0}, "structure_from_the_learned_potentials": {"cell_angstrom": [10.5, 10.5, 30.0], "elements": "O O O O O O O O O O Si O O Si O Si O Si Si Si O O Si O Si Si O O O O O O O O O Si Si Si Si O O O O Si Si Si Si O O O O O O Si O Si Si Si O Si Si O O O Si O O O O O O O O O Hf O O Hf O O O O Hf Hf O Hf Hf O O O O O O O Hf Hf Hf O O O Hf O O O O Hf O O O O O Hf Hf O O O O Hf O O O Hf Hf O O Hf Hf O O O Hf O Hf O O Hf Hf O Hf O Hf O O O O O Tm Tm O O La La O La Tm O O O Tm O O O La O", "tags": "11111101011001100110110011000111111010000000110010101101010001010100000021221212222211112112111112211221111222121222221121212211222221111121221111111111111111111111", "positions_angstrom": [[10.15, 4.436, 10.862], [3.339, 7.674, 14.89], [10.083, 8.351, 18.309], [0.113, 10.465, 11.254], [7.891, 4.112, 13.739], [10.266, 5.602, 14.157], [4.453, 9.65, 7.069], [4.33, 3.496, 11.886], [8.537, 1.467, 6.62], [8.58, 6.872, 11.067], [4.292, 6.668, 14.073], [7.376, 3.233, 5.307], [0.946, 4.693, 7.309], [6.642, 6.819, 15.785], [5.541, 0.353, 10.957], [6.876, 3.673, 9.23], [5.668, 2.308, 6.832], [6.07, 8.835, 13.565], [1.113, 3.677, 10.691], [7.638, 4.477, 6.348], [7.56, 4.645, 10.307], [6.997, 2.113, 9.67], [7.037, 1.801, 6.092], [3.736, 7.984, 9.128], [3.641, 4.935, 11.722], [9.87, 10.082, 9.882], [4.227, 7.091, 6.721], [0.634, 2.072, 6.9], [2.06, 8.692, 7.202], [1.868, 8.857, 16.958], [5.152, 10.122, 13.838], [3.437, 5.574, 13.259], [8.414, 9.437, 10.308], [1.29, 2.551, 11.831], [1.362, 3.093, 16.056], [10.15, 5.696, 7.333], [7.676, 8.26, 11.122], [1.544, 3.213, 7.638], [5.978, 0.838, 9.479], [6.539, 0.26, 5.715], [0.088, 8.867, 9.035], [5.784, 6.479, 8.698], [7.687, 3.846, 7.846], [4.573, 2.698, 7.958], [0.272, 9.214, 17.106], [4.982, 7.187, 9.889], [0.469, 8.68, 7.452], [9.09, 5.178, 6.207], [6.152, 8.071, 10.587], [5.279, 3.87, 8.873], [4.452, 6.082, 10.916], [10.352, 9.984, 6.677], [2.214, 4.844, 10.968], [2.456, 1.989, 15.567], [9.738, 0.863, 8.807], [8.891, 4.973, 14.649], [5.798, 6.813, 7.09], [8.981, 5.451, 10.317], [4.536, 1.378, 8.914], [9.944, 0.983, 7.207], [3.575, 8.362, 7.539], [9.679, 7.943, 20.737], [6.461, 5.6, 6.261], [6.352, 6.999, 17.348], [6.073, 9.755, 6.932], [8.031, 6.184, 15.39], [9.519, 5.755, 8.826], [6.605, 8.215, 6.78], [3.15, 3.108, 7.297], [6.627, 10.364, 8.348], [1.504, 2.949, 9.226], [10.481, 7.232, 6.935], [4.674, 1.301, 22.875], [1.1, 4.893, 19.084], [1.172, 8.022, 24.265], [1.169, 9.276, 22.682], [2.932, 5.708, 17.141], [6.421, 5.438, 23.165], [9.904, 2.593, 20.787], [1.174, 6.551, 22.877], [6.42, 4.063, 24.635], [8.168, 9.278, 22.682], [9.921, 5.439, 23.165], [4.674, 2.77, 24.267], [4.814, 5.028, 18.938], [1.192, 3.62, 20.643], [9.968, 1.149, 19.195], [6.398, 3.347, 16.699], [8.171, 6.554, 22.875], [9.95, 10.49, 21.033], [2.988, 5.04, 20.921], [1.175, 4.025, 22.685], [3.845, 2.748, 15.218], [6.372, 10.446, 21.069], [2.956, 6.093, 19.077], [0.983, 9.08, 20.604], [2.876, 1.169, 19.048], [2.923, 1.623, 24.693], [2.921, 4.064, 24.643], [1.135, 2.426, 18.777], [8.289, 3.929, 20.505], [9.917, 1.624, 24.692], [2.924, 6.874, 24.693], [8.993, 2.886, 18.474], [10.06, 0.207, 17.096], [6.31, 6.394, 19.289], [10.344, 5.792, 17.269], [6.421, 9.314, 24.64], [8.172, 1.306, 22.866], [4.672, 6.553, 22.873], [2.951, 10.114, 20.934], [9.919, 0.188, 23.166], [4.708, 3.674, 20.502], [6.42, 6.872, 24.692], [9.922, 6.874, 24.691], [4.678, 9.277, 22.68], [4.669, 4.026, 22.684], [2.921, 0.188, 23.165], [1.56, 7.365, 19.787], [4.279, 2.638, 18.591], [1.171, 1.301, 22.882], [4.803, 9.275, 20.48], [4.673, 8.022, 24.265], [6.679, 8.097, 20.208], [2.922, 9.315, 24.634], [8.172, 2.772, 24.261], [8.172, 9.352, 20.607], [4.342, 7.52, 19.557], [8.172, 4.03, 22.679], [6.426, 1.621, 24.69], [8.171, 8.023, 24.266], [9.92, 4.066, 24.636], [6.424, 0.186, 23.164], [2.938, 2.436, 20.723], [8.222, 0.143, 19.097], [0.048, 3.798, 17.379], [10.135, 6.496, 19.249], [6.357, 5.226, 21.038], [1.172, 2.774, 24.269], [8.213, 5.591, 19.212], [2.922, 5.436, 23.17], [9.917, 9.315, 24.637], [10.002, 5.171, 21.029], [9.048, 1.046, 14.175], [5.332, 5.96, 15.179], [2.041, 1.027, 14.283], [0.285, 1.125, 12.959], [4.479, 4.11, 16.745], [7.046, 0.657, 16.206], [6.569, 2.824, 20.291], [1.185, 6.682, 15.518], [4.019, 1.367, 12.286], [7.451, 8.825, 12.685], [3.917, 9.539, 16.24], [8.576, 9.996, 15.446], [1.178, 10.432, 19.143], [4.5, 10.33, 18.742], [6.621, 8.379, 15.128], [7.631, 2.544, 15.136], [2.812, 1.005, 16.875], [10.197, 8.592, 15.676], [5.225, 7.537, 13.09], [6.478, 1.559, 18.219], [9.205, 3.807, 15.842]]}, "structure_after_r2SCAN": {"cell_angstrom": [10.5, 10.5, 30.0], "elements": "O O O O O O O O O O Si O O Si O Si O Si Si Si O O Si O Si Si O O O O O O O O O Si Si Si Si O O O O Si Si Si Si O O O O O O Si O Si Si Si O Si Si O O O Si O O O O O O O O O Hf O O Hf O O O O Hf Hf O Hf Hf O O O O O O O Hf Hf Hf O O O Hf O O O O Hf O O O O O Hf Hf O O O O Hf O O O Hf Hf O O Hf Hf O O O Hf O Hf O O Hf Hf O Hf O Hf O O O O O Tm Tm O O La La O La Tm O O O Tm O O O La O", "tags": "11111101011001100110110011000111111010000000110010101101010001010100000021221212222211112112111112211221111222121222221121212211222221111121221111111111111111111111", "positions_angstrom": [[10.131, 4.382, 10.831], [3.474, 7.417, 14.681], [10.16, 8.061, 17.961], [0.16, 10.462, 11.182], [8.004, 3.8, 13.296], [10.389, 5.223, 13.779], [4.453, 9.65, 7.069], [4.332, 3.424, 11.604], [8.537, 1.467, 6.62], [8.616, 6.859, 11.047], [4.398, 6.391, 13.884], [7.376, 3.233, 5.307], [0.946, 4.693, 7.309], [6.771, 6.484, 15.472], [5.581, 0.324, 10.951], [6.876, 3.673, 9.23], [5.668, 2.308, 6.832], [6.068, 8.595, 13.423], [1.115, 3.692, 10.656], [7.638, 4.477, 6.348], [7.549, 4.654, 10.302], [7.001, 2.11, 9.659], [7.037, 1.801, 6.092], [3.736, 7.984, 9.128], [3.632, 4.855, 11.538], [9.87, 10.082, 9.848], [4.227, 7.091, 6.721], [0.634, 2.072, 6.9], [2.06, 8.692, 7.202], [1.914, 8.557, 16.583], [5.085, 9.817, 13.698], [3.445, 5.349, 13.129], [8.423, 9.444, 10.294], [1.391, 2.594, 11.797], [1.453, 2.831, 15.66], [10.15, 5.696, 7.333], [7.71, 8.234, 11.067], [1.544, 3.213, 7.638], [5.978, 0.838, 9.479], [6.539, 0.26, 5.715], [0.088, 8.867, 9.035], [5.784, 6.479, 8.698], [7.687, 3.846, 7.846], [4.573, 2.698, 7.958], [0.329, 8.9, 16.717], [4.985, 7.193, 9.872], [0.469, 8.68, 7.452], [9.09, 5.178, 6.207], [6.168, 8.073, 10.571], [5.279, 3.87, 8.873], [4.436, 6.062, 10.846], [10.352, 9.984, 6.677], [2.178, 4.903, 10.845], [2.544, 1.709, 15.229], [9.738, 0.863, 8.807], [8.982, 4.645, 14.24], [5.798, 6.813, 7.09], [8.981, 5.423, 10.304], [4.536, 1.378, 8.914], [9.944, 0.983, 7.207], [3.575, 8.362, 7.539], [9.795, 7.58, 20.362], [6.461, 5.6, 6.261], [6.61, 6.596, 17.043], [6.073, 9.755, 6.932], [8.12, 5.903, 14.901], [9.519, 5.755, 8.826], [6.605, 8.215, 6.78], [3.15, 3.108, 7.297], [6.627, 10.364, 8.348], [1.504, 2.949, 9.226], [10.481, 7.232, 6.935], [4.797, 0.906, 22.46], [1.186, 4.566, 18.657], [1.295, 7.627, 23.849], [1.292, 8.881, 22.266], [3.008, 5.39, 16.747], [6.544, 5.042, 22.749], [10.022, 2.227, 20.394], [1.297, 6.155, 22.462], [6.543, 3.668, 24.219], [8.291, 8.883, 22.266], [10.044, 5.044, 22.749], [4.796, 2.375, 23.851], [4.909, 4.696, 18.53], [1.283, 3.286, 20.218], [10.077, 0.792, 18.773], [6.475, 3.038, 16.344], [8.294, 6.158, 22.459], [10.06, 10.129, 20.614], [3.094, 4.692, 20.508], [1.298, 3.63, 22.269], [3.931, 2.433, 14.778], [6.497, 10.086, 20.66], [3.055, 5.768, 18.675], [1.098, 8.736, 20.187], [2.974, 0.86, 18.679], [3.046, 1.228, 24.277], [3.044, 3.669, 24.228], [1.233, 2.11, 18.374], [8.417, 3.542, 20.086], [10.04, 1.229, 24.276], [3.046, 6.479, 24.277], [9.08, 2.567, 18.107], [10.151, -0.095, 16.714], [6.418, 6.028, 18.944], [10.407, 5.49, 16.86], [6.544, 8.919, 24.225], [8.295, 0.911, 22.451], [4.795, 6.158, 22.458], [3.066, 9.748, 20.545], [10.042, -0.207, 22.75], [4.81, 3.326, 20.095], [6.543, 6.477, 24.276], [10.044, 6.479, 24.275], [4.8, 8.882, 22.264], [4.792, 3.63, 22.268], [3.044, -0.207, 22.749], [1.661, 7.025, 19.378], [4.388, 2.319, 18.221], [1.294, 0.906, 22.466], [4.925, 8.926, 20.07], [4.796, 7.627, 23.849], [6.782, 7.746, 19.824], [3.045, 8.92, 24.218], [8.294, 2.377, 23.845], [8.293, 8.986, 20.187], [4.454, 7.187, 19.131], [8.294, 3.635, 22.263], [6.549, 1.226, 24.274], [8.294, 7.628, 23.85], [10.043, 3.671, 24.221], [6.547, -0.21, 22.749], [3.034, 2.092, 20.346], [8.328, -0.204, 18.692], [0.093, 3.494, 16.973], [10.228, 6.168, 18.851], [6.444, 4.857, 20.648], [1.294, 2.379, 23.854], [8.332, 5.232, 18.86], [3.045, 5.041, 22.754], [10.039, 8.92, 24.222], [10.142, 4.796, 20.626], [9.024, 0.809, 13.916], [5.431, 5.624, 14.942], [2.089, 0.746, 13.986], [0.288, 1.153, 12.832], [4.566, 3.799, 16.389], [7.037, 0.332, 15.799], [6.674, 2.482, 19.905], [1.277, 6.396, 15.106], [3.98, 1.33, 12.189], [7.507, 8.753, 12.66], [4.027, 9.278, 15.944], [8.573, 9.65, 15.032], [1.301, 10.118, 18.76], [4.618, 10.024, 18.364], [6.617, 8.081, 14.96], [7.578, 2.248, 14.691], [2.899, 0.766, 16.536], [10.224, 8.266, 15.313], [5.368, 7.234, 12.914], [6.585, 1.215, 17.843], [9.234, 3.485, 15.449]]}, "notes_on_the_results": {"known_limit": "Where our DFT code holds a lanthanide's 4f shell in the core, it uses pslibrary's PAW files with an added f projector. That projector was set by agreement with VASP, so a repeat in VASP isn't wholly independent. "}, "run_times": ["melt and quench of 2 cells with the learned potential PET-MAD, 64 runs (164 atoms): 2,121 to 5,505 s each on 4 vCPUs (AMD EPYC, Intel Xeon).", "r²SCAN relaxation in our DFT code, 128 runs (164 atoms): 119 to 1,366 s each on 16 vCPUs (AMD EPYC, Intel Xeon).", "HSE06 single point in our DFT code, 4 runs (164 atoms): 464 to 1,400 s each on 16 vCPUs (AMD EPYC, Intel Xeon)."]}